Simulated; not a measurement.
{"conductor": "MoSi2 (C11b)", "space_group": "I4/mmm (139)", "shape": "a free-standing (110) film", "atoms_in_the_bare_cut's_repeat": "Mo8Si16", "cover_on_the_upper_face": "F", "nominal_thickness_nm_at_r²SCAN's_lattice": 1.81, "series": ["The (110) films of MoSi2 (C11b), with F on the upper face", "Covers on the 1.81 nm (110) film of MoSi2 (C11b)"], "about": "The ballistic conductance counts the channels that are open along the current, with the atoms at rest. It's the most that this perfect periodic structure could pass, with ideal contacts, and isn't a resistivity: a real line conducts far less once it's longer than a mean free path, and roughness can scatter its surface's states most.", "method": "Plane-wave PAW DFT in VASP, in r²SCAN, PBEsol and RPBE, at 450 eV, with the datasets F, Si and Mo_pv, about 13 Å of vacuum and no dipole correction. The structure is r²SCAN's, and in PBEsol and RPBE it's scaled evenly to that method's own bulk volume, without being relaxed again. The self-consistent run, which gives the work function, has a Gaussian smearing of 0.06 eV, and k-points that span 60 Å or more. In its fixed potential we took the bands and their slopes at 208 k-points in r²SCAN. Our own script then continued each level linearly across its cell of that mesh, found the chemical potential at 300 K, and averaged the number of open channels over the electrons' energies. The bulk's values are calculated likewise, along the same direction. The nominal thickness is that of a layer that holds the conductor's atoms at the bulk's mean volume for an atom. The adsorption energy is over the bare film and half of a molecule of F2, at 0 K and with no zero-point energy, so a negative one binds. 1 fΩ m² is 10⁻¹⁵ Ω m², and one quantum is 77.5 µS.", "structure_found_by": "It's a flat cut through the crystal. It keeps r²SCAN's bulk lattice along its plane, in the shortest repeat. PBEsol relaxed all its atoms, both as cut and from a shaken start with no symmetry. The shaken one ended no lower, to within 8 meV, so r²SCAN then relaxed the other. Longer repeats and other packings weren't searched, so it needn't be the lowest form, and a real film might reconstruct or break up. One F atom in each repeat was then set on the upper face at 6 places in turn, and the whole film was shaken and relaxed in PBEsol. Those ended up to 0.17 eV apart, and r²SCAN relaxed the lowest, in any symmetry that it nearly had and that cost it no energy. It did the same for the next that was over 0.02 eV higher, and this is the lower of the two. Other coverages, other orders and starts beneath the face weren't tried. The cover has one atom in each repeat of the bare film, or 5.6 per nm². It's perfectly ordered, so it changes the bands but scatters nothing. Its atoms lie 4.5 Å apart, in rows that are 3.9 Å apart and run at 0° to [1-1-1] and 60° to [1-10]. r²SCAN's relaxation has 0.1 eV of smearing, and k-points that span 40 Å or more. With those it also tried a start with parallel moments and one with mixed signs. No moment of 0.1 μB stayed that lowers the cell by 3 meV, so the final runs start with no spin.", "tests": "Our sums gave free electrons' exact conductance within 1% in one, two and three dimensions, but they can miscount at a node or a small gap, usually upwards, unless the mesh there is very fine. Several metals' bulk conductances are within about 1% of those that a second code, our DFT code, gave by another method, and CoSi's and CuAl2's within 3%. A finer mesh moved most tested bulks' by at most about 1%. In seven films, of Cu, Ru, Mo, NiAl, MoP, CoSi and NbAs, a cutoff of 600 eV, 5 Å more vacuum, denser k-points or a finer mesh for the bands moved r²SCAN's conductance by at most 1.1%, its excess energy by 0.4% and its work function by 0.03 eV (0.7%). ", "lab_check": "The conductance hasn't been checked against measurements. The work functions missed our check, on 24 clean faces of ten elements, in films of 1.5 nm or more, against Derry, Kern and Worth's recommended values (as arXiv:1902.07811 quotes them). On average r²SCAN's were 0.28 eV (5.9%) off, PBEsol's 0.20 eV (4.2%) and RPBE's 0.41 eV (8.7%), mostly too low, where our mark was 5%. Their changes between faces were 38 to 43% off, against a mark of 35%, though about 89% had the right sign.", "results": {"r²SCAN": {"ballistic_conductance_along": {"[1-1-1]": {"in_quanta_of_2e2_over_h_per_nm_of_width": 5.49, "per_area_of_the_cross_section_per_fOhm_m2": 0.235, "the_bulk's_per_fOhm_m2": 0.135, "over_the_bulk's": 1.74, "over_the_bare_film's": 0.858, "quanta_with_the_chemical_potential_shifted_by_eV": {"-0.2": 7.71, "-0.1": 6.74, "+0.1": 5.14, "+0.2": 5.21}, "conductivity_over_the_bulk's_if_all_states_had_one_lifetime": 0.973}, "[1-10]": {"in_quanta_of_2e2_over_h_per_nm_of_width": 5.27, "per_area_of_the_cross_section_per_fOhm_m2": 0.225, "the_bulk's_per_fOhm_m2": 0.113, "over_the_bulk's": 2.0, "over_the_bare_film's": 0.852, "quanta_with_the_chemical_potential_shifted_by_eV": {"-0.2": 7.81, "-0.1": 6.24, "+0.1": 5.89, "+0.2": 6.58}, "conductivity_over_the_bulk's_if_all_states_had_one_lifetime": 1.28}}, "density_of_states_at_the_chemical_potential_per_eV_and_atom_of_the_conductor": 0.26, "the_bulk's_density_of_states": 0.0679, "mean_of_the_two_faces'_work_functions_eV": 4.83, "adsorption_energy_eV_per_atom": -3.76}, "PBEsol": {"lengths_scaled_by": 0.9975, "ballistic_conductance_along": {"[1-1-1]": {"in_quanta_of_2e2_over_h_per_nm_of_width": 6.19, "per_area_of_the_cross_section_per_fOhm_m2": 0.266, "the_bulk's_per_fOhm_m2": 0.156, "over_the_bulk's": 1.71, "over_the_bare_film's": 0.848, "quanta_with_the_chemical_potential_shifted_by_eV": {"-0.2": 8.36, "-0.1": 7.17, "+0.1": 5.48, "+0.2": 5.75}, "conductivity_over_the_bulk's_if_all_states_had_one_lifetime": 0.931}, "[1-10]": {"in_quanta_of_2e2_over_h_per_nm_of_width": 6.22, "per_area_of_the_cross_section_per_fOhm_m2": 0.267, "the_bulk's_per_fOhm_m2": 0.122, "over_the_bulk's": 2.19, "over_the_bare_film's": 0.813, "quanta_with_the_chemical_potential_shifted_by_eV": {"-0.2": 8.29, "-0.1": 6.71, "+0.1": 6.36, "+0.2": 6.81}, "conductivity_over_the_bulk's_if_all_states_had_one_lifetime": 1.32}}, "density_of_states_at_the_chemical_potential_per_eV_and_atom_of_the_conductor": 0.316, "the_bulk's_density_of_states": 0.0801, "mean_of_the_two_faces'_work_functions_eV": 4.9, "adsorption_energy_eV_per_atom": -3.61}, "RPBE": {"lengths_scaled_by": 1.0085, "ballistic_conductance_along": {"[1-1-1]": {"in_quanta_of_2e2_over_h_per_nm_of_width": 5.97, "per_area_of_the_cross_section_per_fOhm_m2": 0.253, "the_bulk's_per_fOhm_m2": 0.145, "over_the_bulk's": 1.74, "over_the_bare_film's": 0.871, "quanta_with_the_chemical_potential_shifted_by_eV": {"-0.2": 8.31, "-0.1": 7.12, "+0.1": 5.23, "+0.2": 5.43}, "conductivity_over_the_bulk's_if_all_states_had_one_lifetime": 0.96}, "[1-10]": {"in_quanta_of_2e2_over_h_per_nm_of_width": 5.79, "per_area_of_the_cross_section_per_fOhm_m2": 0.245, "the_bulk's_per_fOhm_m2": 0.116, "over_the_bulk's": 2.12, "over_the_bare_film's": 0.852, "quanta_with_the_chemical_potential_shifted_by_eV": {"-0.2": 8.25, "-0.1": 6.67, "+0.1": 6.04, "+0.2": 6.48}, "conductivity_over_the_bulk's_if_all_states_had_one_lifetime": 1.32}}, "density_of_states_at_the_chemical_potential_per_eV_and_atom_of_the_conductor": 0.313, "the_bulk's_density_of_states": 0.0802, "mean_of_the_two_faces'_work_functions_eV": 4.73, "adsorption_energy_eV_per_atom": -3.44}}, "agreement_on_the_conductance_per_area": {"[1-1-1]": {"range_across_methods_as_percent_of_their_mean": 12, "it_is": "above the bulk's in every method"}, "[1-10]": {"range_across_methods_as_percent_of_their_mean": 17, "it_is": "above the bulk's in every method"}}, "inside_the_film": {"about": "In r²SCAN. The shares of the conductance along [1-1-1] weigh each state by its projections on the atoms' spheres, which favour d orbitals.", "layers": 8, "spacings_of_the_top_layers_in_the_bulk_and_here_A": [[2.265, 2.282], [2.265, 2.266], [2.265, 2.263]], "the_cover": {"atoms_per_nm2": 5.6, "height_over_the_conductor's_highest_atom_A": 1.66, "bonds_within_1.25_times_its_shortest_A": {"Si": [1.66]}, "percent_of_the_conductance": 1.4}, "percent_of_the_conductance_by_layer_from_the_top": [["MoSi2", 33.9], ["MoSi2", 8.2], ["MoSi2", 5.7], ["MoSi2", 4.6], ["MoSi2", 4.3], ["MoSi2", 4.9], ["MoSi2", 6.1], ["MoSi2", 30.9]]}, "structure_in_r²SCAN": {"repeat_A": [[4.5187, 0.0, 0.0], [2.2478, 3.9199, 0.0]], "currents'_directions": {"[1-1-1]": [1.0, 0.0, 0.0], "[1-10]": [0.501, -0.865, 0.0]}, "atoms_A": [["Si", 1.101, 0.642, 7.53], ["Si", 5.667, 3.287, 7.531], ["Mo", 3.384, 1.965, 7.6], ["Si", 4.496, 2.609, 9.76], ["Si", 2.272, 1.32, 9.76], ["Mo", 0.001, 0.005, 9.793], ["Si", 1.121, 0.654, 12.046], ["Si", 5.648, 3.276, 12.045], ["Mo", 3.385, 1.965, 12.038], ["Si", 4.503, 2.613, 14.308], ["Si", 2.267, 1.318, 14.311], ["Mo", 0.002, 0.005, 14.296], ["Si", 1.118, 0.652, 16.574], ["Si", 5.651, 3.278, 16.581], ["Mo", 3.385, 1.965, 16.555], ["Si", 4.505, 2.614, 18.859], ["Si", 2.267, 1.317, 18.829], ["Mo", 0.005, 0.007, 18.812], ["Si", 1.128, 0.658, 21.134], ["Si", 5.666, 3.287, 21.111], ["Mo", 3.398, 1.973, 21.051], ["Si", 4.493, 2.607, 23.264], ["Si", 2.26, 1.314, 23.611], ["Mo", -0.009, -0.001, 23.266], ["F", 2.185, 1.27, 25.269]]}, "run_times": ["r²SCAN relaxation of a bulk crystal, in VASP, 2 runs (3 atoms): 66 to 120 s each on 16 vCPUs (AMD EPYC).", "r²SCAN bands of a bulk crystal, in VASP (3 atoms): 1,870 s on 32 vCPUs (AMD EPYC).", "PBEsol relaxation of a bulk crystal, in VASP, 2 runs (3 atoms): 22 to 82 s each on 16 vCPUs (AMD EPYC).", "PBEsol bands of a bulk crystal, in VASP (3 atoms): 636 s on 32 vCPUs (AMD EPYC).", "RPBE relaxation of a bulk crystal, in VASP, 2 runs (3 atoms): 21 to 88 s each on 16 vCPUs (AMD EPYC).", "RPBE bands of a bulk crystal, in VASP (3 atoms): 575 s on 32 vCPUs (AMD EPYC).", "PBEsol relaxation of a film, in VASP, 10 runs (24 to 25 atoms): 115 to 1,438 s each on 32 vCPUs (AMD EPYC, Intel Xeon).", "r²SCAN relaxation of a film, in VASP, 3 runs (24 to 25 atoms): 1,114 to 2,496 s each on 32 vCPUs (AMD EPYC, Intel Xeon).", "r²SCAN single point of a film, in VASP, 7 runs (24 to 25 atoms): 448 to 2,422 s each on 32 vCPUs (AMD EPYC, Intel Xeon).", "r²SCAN bands of a film, in VASP, 2 runs (24 to 25 atoms): 2,415 to 8,916 s each on 32 vCPUs (AMD EPYC).", "r²SCAN single point of a bulk crystal, in VASP (3 atoms): 159 s on 16 vCPUs (Intel Xeon).", "PBEsol bands of a film, in VASP, 2 runs (24 to 25 atoms): 1,037 to 1,314 s each on 32 vCPUs (AMD EPYC).", "PBEsol single point of a bulk crystal, in VASP (3 atoms): 127 s on 16 vCPUs (AMD EPYC).", "RPBE bands of a film, in VASP, 2 runs (24 to 25 atoms): 1,369 to 1,461 s each on 32 vCPUs (AMD EPYC, Intel Xeon).", "RPBE single point of a bulk crystal, in VASP (3 atoms): 90 s on 16 vCPUs (Intel Xeon).", "PBEsol relaxation of a film, in VASP, which ended unfinished, 4 runs (25 atoms): 1,798 to 3,081 s each on 32 vCPUs (AMD EPYC, Intel Xeon).", "r²SCAN relaxation of a molecule, in VASP, 2 runs (2 atoms): 22 to 31 s each on 16 vCPUs (AMD EPYC).", "r²SCAN single point of a molecule, in VASP (2 atoms): 42 s on 16 vCPUs (AMD EPYC).", "PBEsol single point of a film, in VASP (24 atoms): 250 s on 32 vCPUs (Intel Xeon).", "PBEsol relaxation of a molecule, in VASP, 2 runs (2 atoms): 6 to 47 s each on 16 vCPUs (AMD EPYC).", "PBEsol single point of a molecule, in VASP (2 atoms): 12 s on 16 vCPUs (AMD EPYC).", "RPBE single point of a film, in VASP (24 atoms): 228 s on 32 vCPUs (AMD EPYC).", "RPBE relaxation of a molecule, in VASP, 2 runs (2 atoms): 8 to 17 s each on 16 vCPUs (AMD EPYC).", "RPBE single point of a molecule, in VASP (2 atoms): 12 s on 16 vCPUs (AMD EPYC)."]}